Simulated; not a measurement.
{"formula": "Mg3RhZn", "space_group": "Pmmn", "property": "plasma frequency and Fermi velocity", "method": {"name": "r²SCAN", "program": "The DFT code and BoltzTraP2 26.3.1", "known_error": "In our tests on 28 metals, its plasma frequencies missed the measured ones by 13% in the median and were mostly too high, most of all in the magnets Fe and FeSn, at 1.7 and 2.6 times the measured."}, "notes": ["BoltzTraP2 interpolated the bands from 3492 irreducible k-points. The sums over the Fermi surface are at 300 K, without spin–orbit coupling. The plasma frequency is Drude's, unscreened. All electrons are taken to have one mean free path λ, which isn't calculated. Correlations that make electrons heavier are left out."], "values": {"plasma_frequency_eV": 5.45, "rms_fermi_velocity_1e5_m_per_s": 7.24, "resistivity_times_mean_free_path_1e-16_ohm_m2": 12.8, "lowest_plasma_frequency_eV": 4.5, "highest_plasma_frequency_eV": 6.23, "resistivity_times_mean_free_path_along_best_axis_1e-16_ohm_m2": 9.74, "resistivity_times_mean_free_path_along_worst_axis_1e-16_ohm_m2": 17.7}, "structure": {"origin_choice": 2, "cell": {"a": 4.334, "b": 7.649, "c": 5.449}, "sites": [["Mg", "2a", 0.25, 0.25, 0.2452], ["Mg", "4e", 0.25, 0.055, 0.7166], ["Rh", "2b", 0.25, 0.75, 0.4912], ["Zn", "2b", 0.25, 0.75, 0.0349]], "relaxed_in": "r²SCAN", "starting_structure": "a calculated one from the Alexandria database"}, "ground_state": {"method": "r²SCAN", "program": "dft", "energy_above_hull_meV_per_atom": 75, "magnetic_order": "none"}, "notes_on_the_results": {"notes": ["The plasma frequency is 6.23 eV along a, 5.49 along b and 4.50 along c, with a root mean square of 5.45. On their own k-mesh, these sums have 0.39 states per eV and atom at the Fermi level.", "The resistivity times λ is 9.74 × 10⁻¹⁶ Ω m² along a, 13.5 along b and 17.7 along c, with a harmonic mean of 12.8."]}, "run_times": {"this_property": ["r²SCAN single point with band energies, 10 runs (10 atoms, 252 k-points): from 8 s (bands at 84 k-points) to 30 s (bands at 1,746 k-points) on 16 vCPUs (AMD EPYC), summing to 2.7 min.", "BoltzTraP2, band interpolation and Boltzmann transport, 4 runs (10 atoms, 6 bands): from 7 s (84 irreducible k-points) to 15 s (1,287 irreducible k-points) on 4 vCPUs (AMD EPYC), summing to 40 s.", "BoltzTraP2, band interpolation and Boltzmann transport (10 atoms, 6 bands, 3,492 irreducible k-points): 42 s on 32 vCPUs (Intel Xeon).", "Together these used 68 vCPU-minutes."]}}